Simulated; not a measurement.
{"formula": "CaNiAlSi2", "space_group": "I-4m2", "property": "Bader charges", "method": {"name": "r²SCAN, with Bader's analysis of the density", "program": "our DFT code", "known_error": "In our tests on over 100 crystals, our DFT code's and VASP's mean charges of an element differed by 0.01 e in the median, and by about 0.3 e at most, in perchlorates, where our DFT code's match a calculation with all the electrons."}, "notes": ["A Bader charge is not an oxidation state: in a salt it's usually smaller, and in an alloy it also counts how the atoms share the space.", "Our own script averages the atoms' charges, and gives any maximum of the density on a bond between two like atoms of a non-metal or metalloid to those atoms.", "Electrons between the atoms, as in an electride, count as an atom's unless the density has a maximum there."], "structure": {"cell": {"a": 3.981, "c": 10.347}, "sites": [["Ca", "2a", 0, 0, 0], ["Ni", "2c", 0, 0.5, 0.25], ["Al", "2d", 0, 0.5, 0.75], ["Si", "4e", 0, 0, 0.3845]], "relaxed_in": "r²SCAN", "starting_structure": "a calculated one from the Alexandria database"}, "values": {"mean_charges_e": {"Ca": 1.35, "Ni": -0.5, "Al": 1.94, "Si": -1.39}, "mean_basin_volumes_Å3": {"Ca": 12.8, "Ni": 15.8, "Al": 6.6, "Si": 23.4}}, "ground_state": {"method": "r²SCAN", "program": "our DFT code", "energy_above_hull_meV_per_atom": 29, "magnetic_order": "none"}, "run_times": {"this_property": ["Our DFT code, r²SCAN single point with Bader charges (5 atoms, 1,125 k-points): 22 s on 4 vCPUs (AMD EPYC)."]}}